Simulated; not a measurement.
{"formula": "La3VO6", "space_group": "Cmc2_1", "property": "spontaneous polarisation and its reversal", "method": {"name": "r²SCAN+U (U = 1 eV on V), by the Berry phase along a path from a relaxed non-polar structure, at 0 K", "program": "The DFT code, with our own scripts for that structure, the path, the branch and the barrier", "known_error": "In our tests on 22 ferroelectric phases, the polarisation at 0 K was typically 28% from the one measured at finite temperature and usually too high, by half or more in all five with barriers under 5 meV per atom. At worst it was 6.6 times the measured one in SrBi₂Ta₂O₉ and 3.5 times in Sn₂P₂S₆, or 1.9 and 2.3 times other published values, which we took up only after seeing those misses. No measurement tests the barrier or the field."}, "notes": ["Those differ slightly, which adds to the error of any difference between the runs, and can by itself fail a check.", "The polarisation by this route is the change from the reference, a non-polar structure halfway to the reversed crystal, on the one branch that the Berry phase follows over 10 points of a path from there to the crystal, which are interpolated and not relaxed. It is the charge that this route carries, and one that moves other atoms, or turns whole molecules, can give another size or the opposite sign.", "The remaining notes are on the crystal's structure and ground state.", "In our tests on oxides, the gap in r²SCAN with a U missed measured ones by 0.5 eV on average, and was about as often too wide as too narrow.", "r²SCAN+U can choose the wrong magnetic order, or give one to a crystal that really has none."], "caution": "Some of these results are doubtful; see the notes after them.", "structure": {"cell": {"a": 9.417, "b": 11.841, "c": 5.742}, "sites": [["La", "4a", 0, 0.1051, 0], ["La", "8b", 0.1945, 0.3928, 0.0368], ["V", "4a", 0, 0.3074, 0.5739], ["O", "4a", 0, 0.286, 0.2439], ["O", "4a", 0, 0.453, 0.7151], ["O", "8b", 0.1518, 0.2391, 0.7425], ["O", "8b", 0.1593, 0.012, 0.2712]], "relaxed_in": "r²SCAN+U (U = 1 eV on V)", "starting_structure": "a calculated one from the Alexandria database"}, "values": {"spontaneous_polarisation_μC_per_cm2": null, "switching_barrier_upper_bound_meV_per_atom": 278, "polar_well_depth_upper_bound_meV_per_atom": null, "ideal_switching_field_upper_bound_MV_per_cm": null, "polarisation_by_this_route_μC_per_cm2": 14.4, "its_components_along_the_axes_μC_per_cm2": {"c": -14.4}, "quanta_between_branches_μC_per_cm2": {"c": 28.7}, "shifts_along_the_polarisation_Å": {"La1": -0.2, "La2": 0.59, "V": -0.44, "O1": -0.07, "O2": -1.08, "O3": 0.08, "O4": 0.5}, "reference_band_gap_eV": 1.5, "reference_energy_above_the_crystal_meV_per_atom": null, "reference_structure": {"space_group": "C2/c", "cell": {"a": 9.253, "b": 10.087, "c": 6.625, "beta": 91.85}, "sites": [["La", "4e", 0, 0.0292, 0.25], ["La", "8f", 0.1273, 0.3777, 0.5326], ["V", "4c", 0.25, 0.25, 0], ["O", "4e", 0, 0.4842, 0.25], ["O", "4e", 0, 0.7701, 0.25], ["O", "8f", 0.1721, 0.2244, 0.266], ["O", "8f", 0.1897, 0.0529, 0.9715]]}}, "ground_state": {"method": "r²SCAN+U", "program": "dft", "energy_above_hull_meV_per_atom": 64, "magnetic_order": "ferromagnetic", "kind_of_order_is_decided_in_this_method": false}, "notes_on_the_results": {"notes": ["The polarisation is given as this route's and not as the crystal's, since the route carries so little charge for its barrier that a field is unlikely to drive it.", "Relaxed with its symmetry held, the reference came out 236 meV per atom above the crystal. It is given with its own axes, origin and order of sites.", "The shifts of the crystal's sites run from the reference to the crystal, and are measured from the mean of the O atoms. The largest shift in any direction is 1.55 Å, of La.", "The path has a hump, 54% of the way from the crystal to the reference. It may be far smaller or absent on a better path, and another route could be easier. Without the hump, the barrier would be the reference's own height.", "The ideal field, which is too unsure to be given as a value, came out as at most 674 MV/cm, from the path's steepest slope of the energy against the polarisation, with the whole crystal turning over at once. Real crystals switch at far lower fields, by moving the walls between domains, if they don't break down first.", "The path has a gap at every point that was calculated.", "Another reference, in space group P2_1/m, lies 153 meV per atom above the crystal. It gives no polarisation, since the electrons' state and its Berry phase couldn't be followed smoothly to it.", "Another reference, in space group C2/c, lies 168 meV per atom above the crystal. It gives no polarisation, since the electrons' state and its Berry phase couldn't be followed smoothly to it.", "The calculations for the lowest reference didn't settle, so no depth is given for the polar well.", "With a U this crystal's electrons have several states, which weren't searched again in the reference. That could therefore lie lower, so its energy, the well's depth and the field aren't given as values. Where a reference slides back into the crystal, it is relaxed again from a symmetric filling of the orbitals, which can leave it tens of meV per atom too high.", "The remaining notes are on the crystal's structure and ground state.", "The magnetic order is undecided, since the lowest states are too close to rank with confidence.", "The gap depends on the order: in r²SCAN+U and on the same k-points, another state, with opposed spins and no net moment, has a gap that is 0.11 eV wider."]}, "run_times": {"this_property": ["r²SCAN+U relaxation, 8 runs (20 atoms, spin-polarised): from 16 s (36 k-points, 2 steps) to 2.8 min (30 k-points, 24 steps) on 16 vCPUs (AMD EPYC), summing to 8.2 min.", "r²SCAN+U single point (20 atoms, 120 k-points, spin-polarised): 51 s on 16 vCPUs (AMD EPYC).", "r²SCAN+U single point, 3 runs (20 atoms, spin-polarised): from 26 s (144 k-points) to 31 s (120 k-points) on 16 vCPUs (AMD EPYC), summing to 85 s.", "r²SCAN+U single point with band energies, 7 runs (20 atoms, spin-polarised): from 29 s (144 k-points, bands at 5 k-points) to 2.0 min (120 k-points, bands at 130 k-points) on 16 vCPUs (AMD EPYC), summing to 7.0 min.", "r²SCAN+U single point with Berry-phase polarisation, 29 runs (20 atoms, 80 k-points, spin-polarised): 67 s to 2.8 min each on 16 vCPUs (AMD EPYC), summing to 58 min.", "Together these used 20 vCPU-hours."]}}